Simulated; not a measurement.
{"formula": "SrTi2O5", "space_group": "Cmcm", "property": "lattice thermal conductivity", "of": {"temperature_K": 300}, "method": {"name": "the phonons' Boltzmann equation with three-phonon, four-phonon and isotope scattering, and wave-like tunnelling between branches, on forces from r²SCAN", "program": "The DFT code, phono3py 4.13 and FourPhonon 1.3, with our own scripts for the force constants", "known_error": "In our tests near 300 K, some in PBEsol, crystals that were too anharmonic for this method or had imaginary modes came out at 0.3 to 4 times the measured value."}, "notes": ["The crystal is taken as perfectly ordered, and any mixing of its elements on one kind of site, as in a solid solution, would usually lower the conductivity, and greatly if their masses differ widely.", "An element's sites are numbered in the order in which the structure lists them.", "Wavevectors q are in the reciprocal axes of the conventional cell.", "The remaining notes are on the crystal's structure and ground state.", "The gap in r²SCAN is typically 20 to 30% too narrow, by our tests."], "caution": "Some of these results are doubtful; see the notes after them.", "values": {"conductivity_W_per_m_K": null}, "structure": {"cell": {"a": 3.873, "b": 10.052, "c": 10.027}, "sites": [["Sr", "4c", 0, 0.0734, 0.25], ["Ti", "8f", 0, 0.3614, 0.059], ["O", "4c", 0, 0.3181, 0.25], ["O", "8f", 0, 0.1734, 0.5327], ["O", "8f", 0, 0.4581, 0.6104]], "relaxed_in": "r²SCAN", "starting_structure": "a calculated one from the Alexandria database"}, "ground_state": {"method": "r²SCAN", "program": "dft", "energy_above_hull_meV_per_atom": 65, "magnetic_order": "none"}, "notes_on_the_results": {"notes": ["The conductivity isn't settled, since at 300 K the calculated widths of its phonons are on average 8.3% of their frequencies, and we trust this perturbation theory only up to 8%. The fitted force constants give no imaginary phonon.", "The solution itself came to 2.73 W/(m K), as a mean over directions. That and the figures below may be far off, and count as no values. In our tests, crystals that were too anharmonic mostly came out at 0.4 to 0.9 times their measured conductivities, but CuI at 4 times. The force constants were fitted to the forces in 86 randomly displaced supercells, with Born charges found by perturbation theory with r²SCAN.", "By direction, the solution came to 3.29 W/(m K) along a, 1.94 along b and 2.96 along c.", "The heat capacity is 2.62 MJ/(m³ K). In displacements as large as classical thermal motion's, the cubic forces are 14% of the harmonic ones. The strongest bonds set that figure, which says little of a loosely held atom. Over all the modes, most of which carry little heat, the phonons' widths are on average 8.3% of their frequencies. Four-phonon collisions make 14% of the scattering of those that carry the heat.", "Half of the heat is carried by phonons below 63 cm⁻¹, and nine tenths below 291, in a spectrum that reaches 756. Half is carried by free paths of over 11 nm, in modes that hold 0.72% of the heat capacity. Half is carried by phonons that are faster than 3.3 km/s, and half by those that live longer than 2.5 ps. These medians follow whichever modes still carry the heat, so more scattering can raise them.", "By frequency, in steps of 50 cm⁻¹ from zero, the shares of the heat are 37, 29, 6, 7, 6, 5, 2, 2 and 1%, with 4% above 450. By branch, counted from the lowest at each wavevector, the first 6 carry 21, 24, 17, 3, 4 and 1%, and the other 42 together 30%.", "These are the 8 modes with the largest shares of the heat on this mesh of 550 wavevectors, each with its number of equivalent wavevectors, its frequency, speed and lifetime, and their joint share: branch 2 at q = (0, 0, 1/5), ×2, 31 cm⁻¹, 4.5 km/s, 26 ps, 3.7%; branch 2 at q = (0, 1/5, 1/5), ×4, 39 cm⁻¹, 4.1 km/s, 14 ps, 3.0%; branch 1 at q = (1/11, 0, 0), ×2, 29 cm⁻¹, 3.7 km/s, 23 ps, 2.7%; branch 3 at q = (0, 1/5, 0), ×2, 35 cm⁻¹, 4.9 km/s, 16 ps, 2.7%; branch 3 at q = (0, 0, 1/5), ×2, 49 cm⁻¹, 7.1 km/s, 7.3 ps, 2.6%; branch 1 at q = (0, 0, 1/5), ×2, 26 cm⁻¹, 3.8 km/s, 24 ps, 2.5%; branch 2 at q = (1/11, 0, 1/5), ×4, 39 cm⁻¹, 3.7 km/s, 13 ps, 2.4%; branch 3 at q = (0, 1/5, 1/5), ×4, 63 cm⁻¹, 6.5 km/s, 4.7 ps, 2.4%. The modes nearest Γ also stand for the longer waves that the mesh misses, so their shares, and those of the lowest frequencies, depend on the mesh.", "It would be 13% higher without four-phonon scattering, the same with one isotope of each element, and 1% lower by relaxation times, which treat every collision as resisting the flow. Tunnelling between modes gives 30% of it, or 0.83 W/(m K), which is left out of the shares of the heat above. Our own correction for the longest sound waves, which phono3py's mesh samples poorly, gives 10% of the conductivity. In grains of 100 nm, whose walls scatter every phonon, it is 2.37 W/(m K), or 87% as much. That includes 0.83 W/(m K) of tunnelling, which was calculated again with the walls' scattering added to the modes' widths. Of the heat in those grains, tunnelling aside, half is carried below 77 cm⁻¹ and nine tenths below 329, and the lowest three branches carry 54%. With tunnelling, the conductivity within such a grain is 3.01 W/(m K) along a, 1.64 along b and 2.45 along c. Tunnelling isn't calculated again for the mean values without four-phonon scattering and with one isotope of each element, but is held at 0.83 W/(m K).", "By the fitted force constants, the lowest optical mode at Γ is 84 cm⁻¹, moving the atoms mostly along a, with 63% of its kinetic energy on Sr, 20% on O (18% on O3) and 16% on Ti; and the lowest mode of the waves that double the cell, at q = (1/2, 1/2, 1/2), is 34 cm⁻¹, with 67% of its kinetic energy on Sr and 30% on O (14% on O2 and 11% on O3). Under 40 cm⁻¹ the fit can be off by tens of cm⁻¹, and can hide a weak instability. A mode can be low because its atoms are heavy, so these shares needn't show which atom is held most loosely.", "At 300 K its phonons are strongly damped. Heat then also shifts their frequencies, which is left out, and can change the value by a third or more.", "A separate calculation of its harmonic spectrum, by frozen waves, found no imaginary mode at its own wavevectors.", "The remaining notes are on the crystal's structure and ground state.", "Another structure of this formula, one built by analogy with a form of BaTi₂O₅, in space group C2, lies 53 meV per atom below the crystal."]}, "run_times": {"this_property": ["Drawing of randomly displaced supercells: 2 s on 4 vCPUs (AMD EPYC).", "r²SCAN single point, 84 runs: from 6 s (48 atoms, 12 k-points) to 19 s (80 atoms, 8 k-points) on 16 vCPUs, summing to 16 min.", "r²SCAN single point, 6 runs (48 atoms): from 19 s (2×2×2 k-mesh) to 21 s (8 k-points) on 4 vCPUs (AMD EPYC), summing to 2.0 min.", "r²SCAN DFPT permittivity and Born charges with their ground state (16 atoms, 80 k-points, further k-points of its own for the field's response): 16 s on 16 vCPUs (AMD EPYC).", "phono3py and FourPhonon, phonon Boltzmann transport with three-phonon scattering and randomly sampled four-phonon processes, after a fit of force constants to given forces (16 atoms, 550 three-phonon q-points): 4.9 min on 16 vCPUs (AMD EPYC).", "Together these used 5.9 vCPU-hours."]}}